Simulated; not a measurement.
{"material": "amorphous Ge₃₈S₆₂", "nominal_atomic_percent": {"Ge": 38.0, "S": 62.0}, "how_its_cells_were_made": "A learned potential (a NEP) cooled 6 melts of about 100 atoms (starting temperature 1200 K) at 0.7 K/ps, under 0.3 GPa, and another, PET-MAD, annealed them. VASP, in r²SCAN+rVV10 without spin, then relaxed each glass's atoms and volume at 0 K. The melts were cooled under a load, which was chosen to bring six trial glasses near their measured densities. So fast a quench leaves more disorder than a real glass has, and the composition may really crystallise or unmix.", "cell": "Number 6 of 6. One cell's values scatter about the glass's.", "atoms_in_the_cell": {"Ge": 38, "S": 62}, "structure": {"method": "A learned potential's quench, last relaxed in r²SCAN+rVV10 by our DFT code.", "cubic_cell_side_angstrom": 13.819, "positions_angstrom": {"Ge": [[6.92, 4.83, 13.33], [12.02, 7.24, 4.85], [5.77, 10.23, 9.94], [4.98, 1.45, 6.82], [1.02, 7.89, 3.16], [0.23, 13.71, 12.55], [8.22, 8.38, 8.02], [9.99, 2.94, 13.31], [10.95, 0.13, 4.51], [9.39, 3.44, 4.3], [5.84, 8.18, 1.18], [9.08, 11.41, 9.87], [1.1, 6.62, 6.36], [3.96, 4.71, 7.23], [0.53, 13.42, 5.51], [7.59, 0.69, 5.18], [2.27, 11.33, 3.13], [10.92, 4.61, 10.12], [2.92, 12.11, 10.85], [10.67, 0.3, 11.96], [13.55, 13.8, 2.2], [0.19, 10.05, 10.86], [11.27, 8.46, 10.22], [3.87, 3.28, 0.94], [1.76, 6.21, 0.1], [3.42, 13.35, 7.78], [5.44, 1.58, 12.73], [5.94, 3.92, 10.24], [13.59, 13.28, 9.05], [8.51, 10.3, 1.52], [10.23, 5.11, 2.71], [9.35, 7.52, 2.77], [8.4, 8.22, 12.22], [8.57, 3.5, 7.69], [1.76, 7.97, 10.79], [3.83, 8.11, 7.86], [0.08, 6.13, 11.04], [3.39, 13.8, 1.0]], "S": [[1.46, 11.41, 9.29], [10.01, 13.48, 9.91], [5.44, 5.44, 11.82], [1.19, 0.68, 7.4], [5.47, 13.44, 13.59], [7.18, 6.23, 1.16], [4.07, 3.51, 9.16], [11.21, 3.88, 1.08], [1.83, 12.16, 12.79], [12.22, 5.36, 3.69], [7.06, 9.67, 13.46], [3.81, 1.88, 2.54], [5.03, 6.6, 6.7], [2.76, 7.86, 12.85], [1.87, 8.63, 6.98], [11.32, 13.67, 2.34], [0.68, 1.1, 3.88], [3.39, 2.51, 12.7], [4.98, 10.07, 7.83], [3.38, 5.37, 1.45], [9.06, 12.87, 5.01], [1.76, 4.84, 7.48], [1.89, 11.68, 5.33], [2.82, 9.17, 2.94], [0.13, 7.15, 1.28], [13.14, 4.72, 9.52], [12.69, 9.56, 9.0], [6.26, 2.99, 0.61], [7.76, 2.13, 3.53], [0.5, 1.01, 10.68], [10.26, 8.74, 1.18], [7.38, 8.66, 3.06], [9.96, 8.02, 4.92], [4.66, 3.33, 5.62], [7.46, 1.5, 7.37], [9.1, 0.87, 13.49], [0.71, 4.71, 12.7], [0.23, 1.32, 0.47], [11.57, 2.36, 11.82], [12.74, 6.65, 6.85], [8.83, 4.53, 12.27], [12.26, 12.71, 5.85], [8.56, 4.77, 5.88], [12.15, 7.37, 11.96], [7.45, 4.93, 9.0], [6.71, 1.95, 10.95], [5.58, 13.7, 5.21], [4.18, 10.38, 11.47], [7.0, 12.05, 10.31], [11.05, 2.23, 5.23], [9.99, 10.0, 11.48], [9.27, 10.52, 7.91], [10.56, 3.03, 8.41], [3.64, 7.15, 9.81], [6.99, 8.39, 10.2], [13.19, 9.0, 4.12], [12.12, 12.54, 12.64], [0.38, 11.68, 1.96], [1.68, 6.08, 4.3], [10.0, 7.12, 9.04], [4.17, 12.13, 2.47], [3.9, 0.05, 10.0]]}}, "density": {"method": "The volume that VASP's r²SCAN+rVV10 gave after the learned potential's quench.", "known_error": "It was about 4% under the measured density in 32 chalcogenide glasses and films.", "g_per_cm3": 2.99}, "thermal_conductivity": {"method": "Calculated by the harmonic theory of Allen and Feldman, in r²SCAN+rVV10 without spin, by our plane-wave PAW DFT code. That relaxed the cell's atoms again at its volume, to 0.003 eV/Å, and found its force constants by perturbation theory, at 300 eV and Γ. They were interpolated to 4×4×4 wavevectors, with the long-ranged forces of the Born charges. A mode's diffusivity sums its couplings to the others by the heat flux, and we gave that sum's delta function a Gaussian's standard deviation of 0.59 meV, which is four spacings of the lower half of the modes. The modes have Bose–Einstein statistics, and the structure is frozen at every temperature. Anharmonicity, the long free paths of sound waves, any electrons' heat and a film's interfaces are left out.", "known_error": "It usually reads low, and it failed its check on changes. For about 35 chalcogenide glasses and films at room temperature, it gave a median of about 0.75 of the measured value, and 0.6 to 1.15 for eight in ten. Most bulk selenides read about 0.7, as did Ge₂Sb₂Te₅, the best-measured film, while one laboratory's films and two Te-rich glasses mostly read high. It followed the changes among bulk Ge–Ga–Se glasses, but among like tellurides it did worse than assuming none. Other temperatures are unchecked, and many such glasses soften or crystallise below 600 K.", "at_300_k_w_per_m_k": 0.238, "along_x_y_and_z_at_300_k_w_per_m_k": [0.274, 0.2, 0.241], "by_temperature_w_per_m_k": {"100 K": 0.186, "150 K": 0.211, "200 K": 0.225, "250 K": 0.233, "300 K": 0.238, "400 K": 0.244, "500 K": 0.247, "600 K": 0.248}}, "dielectric_response": {"method": "Perturbation theory in r²SCAN+rVV10 by our DFT code, on one shifted k-point, with the ions' part from the harmonic modes at Γ. One soft mode can dominate that part in a cell.", "known_error": "These weren't checked against measurements, and defect levels in a quenched cell's gap can inflate them. In 99 chalcogenide cells the electronic constant was a median 6% above that of a method in VASP, and the static one 9%.", "electronic_dielectric_constant": 5.36, "static_dielectric_constant": 8.51, "mean_born_charges_e": {"Ge": 2.43, "S": -1.49}}, "run_times": ["r²SCAN+rVV10 relaxation, perturbation theory with a field and Allen–Feldman sums in our DFT code (100 atoms): 537 s on 16 vCPUs (AMD EPYC)."]}